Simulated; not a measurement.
{"formula": "AgO", "space_group": "P2_1/c", "property": "Raman spectrum", "method": {"name": "harmonic modes at Γ, from force constants, Born charges and Raman tensors by perturbation theory in r²SCAN, with Placzek's formula for a powder's areas at 532 nm and 300 K, off resonance", "program": "The DFT code, with our own scripts for the modes, their symmetries and their areas", "known_error": "In our tests on 40 insulators, half of 110 measured Raman lines were met within 1.4%, and nine in ten within 7%."}, "notes": ["Strongest means of largest area. Widths aren't calculated, and a narrow line may stand taller.", "Only a few kinds of bond are examined in naming a mode's motion, so it may also stretch others."], "caution": "Some of these results are doubtful; see the notes after them.", "structure": {"cell": {"a": 5.797, "b": 3.53, "c": 5.535, "beta": 107.13}, "sites": [["Ag", "2a", 0, 0, 0], ["Ag", "2d", 0.5, 0, 0.5], ["O", "4e", 0.2068, 0.1684, 0.7803]], "relaxed_in": "r²SCAN", "starting_structure": "a measured one from the Crystallography Open Database"}, "values": {"lines_allowed_by_symmetry": 6, "strongest_line_cm-1": null, "strongest_line_percent_of_area": null, "strongest_line_efficiency_1e-9_per_cm_per_sr": null, "total_efficiency_1e-9_per_cm_per_sr": null, "lines": [{"frequency_cm-1": 217, "symmetry": "Ag", "area_percent_of_strongest": null, "kinetic_energy_and_motion": "O 100%"}, {"frequency_cm-1": 295, "symmetry": "Bg", "area_percent_of_strongest": null, "kinetic_energy_and_motion": "O 100%"}, {"frequency_cm-1": 387, "symmetry": "Bg", "area_percent_of_strongest": null, "kinetic_energy_and_motion": "O 100%; stretches Ag–O"}, {"frequency_cm-1": 425, "symmetry": "Ag", "area_percent_of_strongest": null, "kinetic_energy_and_motion": "O 100%; stretches Ag–O"}, {"frequency_cm-1": 460, "symmetry": "Ag", "area_percent_of_strongest": null, "kinetic_energy_and_motion": "O 100%; stretches Ag–O"}, {"frequency_cm-1": 480, "symmetry": "Bg", "area_percent_of_strongest": null, "kinetic_energy_and_motion": "O 100%; stretches Ag–O"}], "optical_modes_by_where_symmetry_allows_them": {"Raman": "3Ag + 3Bg", "infrared": "8Au + 7Bu"}, "mean_electronic_permittivity": 19.57}, "ground_state": {"method": "r²SCAN", "program": "dft", "energy_above_hull_meV_per_atom": 0, "magnetic_order": "none"}, "notes_on_the_results": {"notes": ["In r²SCAN the crystal has almost no gap, so any laser would be in resonance.", "In r²SCAN the least direct gap is only 0.45 eV, under our limit of 0.7 eV, below which a response of third order depends strongly on the gap, and may not be converged. So the lines' areas are unsettled, and nothing that rests on them counts as a value.", "By the unsettled areas, the line of largest area, at 425 cm⁻¹ and of symmetry Ag, has an efficiency of 1918952 × 10⁻⁹ per cm and steradian, and 81% of the area of all the lines. Together, they have 2374512 × 10⁻⁹ per cm and steradian.", "In the vibration at 425 cm⁻¹, with the largest move of an atom taken as 0.1 Å, the first-order changes of length include −0.07 to +0.08 Å for Ag–O (2.03 to 2.13 Å long, and changing most at 2.13).", "With a least direct gap of only 0.45 eV in r²SCAN, the Raman strengths are rough, and in our test a gap of 1.2 eV gave ZnO the wrong strongest line. They grow fast as a gap narrows, so any error in the gap shows in them, and a laser of 2.33 eV that is near the real gap, or above it, gives other strengths, by resonance.", "A separate calculation of its harmonic spectrum, by frozen waves, found no imaginary mode at its own wavevectors.", "The remaining notes are on the crystal's structure and ground state.", "In r²SCAN, a gap as narrow as this crystal's is often half the real one, or less."]}, "run_times": {"this_property": ["r²SCAN DFPT Γ-point phonons, permittivity and Born charges with their ground state (8 atoms, 336 k-points, further k-points of its own for the field's response): 2.4 min on 4 vCPUs (AMD EPYC 9R05).", "r²SCAN DFPT Raman tensors and χ⁽²⁾ with their ground state (8 atoms, 112 k-points, 672-point k-mesh for the density and further k-points of its own for the field's response): 8.7 min on 16 vCPUs (Intel Xeon).", "Together these used 2.5 vCPU-hours."]}}